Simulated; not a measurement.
{"formula": "Zr2Ge", "space_group": "Pnma", "property": "Bader charges", "method": {"name": "r²SCAN, with Bader's analysis of the density", "program": "our DFT code", "known_error": "In our tests on over 100 crystals, our DFT code's and VASP's mean charges of an element differed by 0.01 e in the median, and by about 0.3 e at most, in perchlorates, where our DFT code's match a calculation with all the electrons."}, "notes": ["Sites are numbered by element in the order of the structure's list, and are given only where an element's atoms differ by 0.05 e or more.", "A Bader charge is not an oxidation state: in a salt it's usually smaller, and in an alloy it also counts how the atoms share the space.", "Our own script averages the atoms' charges, and gives any maximum of the density on a bond between two like atoms of a non-metal or metalloid to those atoms.", "Electrons between the atoms, as in an electride, count as an atom's unless the density has a maximum there."], "caution": "The crystal's structure or ground state is in some doubt; see the notes after the results.", "values": {"mean_charges_e": {"Zr": 0.97, "Ge": -1.95}, "charges_of_unlike_sites_e": {"Zr1": 1.17, "Zr2": 0.78}, "mean_basin_volumes_Å3": {"Zr": 17.9, "Ge": 25.5}}, "structure": {"cell": {"a": 7.226, "b": 3.862, "c": 8.785}, "sites": [["Zr", "4c", 0.0428, 0.25, 0.1643], ["Zr", "4c", 0.1342, 0.25, 0.5622], ["Ge", "4c", 0.2444, 0.25, 0.8614]], "relaxed_in": "r²SCAN", "starting_structure": "a calculated one from the Alexandria database"}, "ground_state": {"method": "r²SCAN", "program": "our DFT code", "energy_above_hull_meV_per_atom": 89, "magnetic_order": "ferromagnetic", "kind_of_order_is_decided_in_this_method": false}, "notes_on_the_results": {"notes": ["The remaining notes are on the crystal's structure and ground state.", "The crystal lies 89 meV per atom above another structure of this formula, one built by analogy with a form of Hf₂Ge, in space group I4/mcm.", "The magnetic order is undecided, since the lowest states are too close to rank with confidence. DFT often gives a metal weak moments that the real one lacks, so this one's may not be real."]}, "run_times": {"this_property": ["Our DFT code, r²SCAN single point with Bader charges (12 atoms, 360 k-points, spin-polarised): 99 s on 16 vCPUs (Intel Xeon)."]}}